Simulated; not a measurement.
{"formula": "MgMnCo2C", "space_group": "P4/mmm", "property": "plasma frequency and Fermi velocity", "method": {"name": "r²SCAN", "program": "The DFT code and BoltzTraP2 26.3.1", "known_error": "In our tests on 28 metals, its plasma frequencies missed the measured ones by 13% in the median and were mostly too high, most of all in the magnets Fe and FeSn, at 1.7 and 2.6 times the measured."}, "notes": ["BoltzTraP2 interpolated the bands from 1305 irreducible k-points. The sums over the Fermi surface are at 300 K, without spin–orbit coupling, averaged over magnetic domains. The plasma frequency is Drude's, unscreened. All electrons are taken to have one mean free path λ, which isn't calculated. Correlations that make electrons heavier are left out.", "These are the figures of the magnetic order that is given, and can change much with that order.", "The remaining notes are on the crystal's structure and ground state.", "r²SCAN puts the magnetic metals Cr, Fe and Co too low in energy beside many of their compounds, so one that has been made can seem unstable, most of all where that element is among its competing phases.", "r²SCAN can give a metal moments that are too large, or that the real one lacks, and can choose the wrong order."], "caution": "The crystal's structure or ground state is in some doubt; see the notes after the results.", "values": {"plasma_frequency_eV": 2.66, "rms_fermi_velocity_1e5_m_per_s": 2.89, "resistivity_times_mean_free_path_1e-16_ohm_m2": 21.7, "lowest_plasma_frequency_eV": 2.65, "highest_plasma_frequency_eV": 2.67, "resistivity_times_mean_free_path_along_best_axis_1e-16_ohm_m2": 21.7, "resistivity_times_mean_free_path_along_worst_axis_1e-16_ohm_m2": 21.7}, "structure": {"cell": {"a": 3.861, "c": 3.918}, "sites": [["Mg", "1a", 0, 0, 0], ["Mn", "1c", 0.5, 0.5, 0], ["Co", "2e", 0, 0.5, 0.5], ["C", "1d", 0.5, 0.5, 0.5]], "relaxed_in": "r²SCAN", "starting_structure": "a calculated one from the Alexandria database"}, "ground_state": {"method": "r²SCAN", "program": "dft", "energy_above_hull_meV_per_atom": 115, "magnetic_order": "antiferromagnetic"}, "notes_on_the_results": {"notes": ["The plasma frequency is 2.67 eV in the ab plane and 2.65 along c, with a root mean square of 2.66. On their own k-mesh, these sums have 0.38 states per eV and atom at the Fermi level.", "The remaining notes are on the crystal's structure and ground state.", "In its magnetic order, a distortion strains the crystal by up to 1.6%, which is averaged out in the structure that is given."]}, "run_times": {"this_property": ["r²SCAN single point with band energies, 6 runs (10 atoms, 9×9×9 k-mesh, spin-polarised): from 23 s (bands at 184 k-points) to 36 s (bands at 320 k-points) on 16 vCPUs (AMD EPYC), summing to 2.9 min.", "BoltzTraP2, band interpolation and Boltzmann transport, 3 runs (10 atoms, 8 bands): from 5 s (184 irreducible k-points) to 10 s (1,305 irreducible k-points) on 4 vCPUs (AMD EPYC), summing to 21 s.", "Together these used 48 vCPU-minutes."]}}